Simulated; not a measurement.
{"formula": "C12H14CuF3O2", "space_group": "P-1", "property": "Bader charges", "method": {"name": "r²SCAN+rVV10, with Bader's analysis of the density", "program": "our DFT code", "known_error": "In our tests on over 100 crystals, our DFT code's and VASP's mean charges of an element differed by 0.01 e in the median, and by about 0.3 e at most, in perchlorates, where our DFT code's match a calculation with all the electrons."}, "notes": ["Sites are numbered by element in the order of the structure's list, and are given only where an element's atoms differ by 0.05 e or more.", "A Bader charge is not an oxidation state: in a salt it's usually smaller, and in an alloy it also counts how the atoms share the space.", "Our own script averages the atoms' charges, and gives any maximum of the density on a bond between two like atoms of a non-metal or metalloid to those atoms.", "The remaining notes are on the crystal's structure and ground state.", "r²SCAN binds monovalent Cu in oxides too weakly against divalent Cu and the metal, by about 0.1 eV for each Cu atom in our test against measurement. So it makes Cu₂O unstable against CuO and Cu, though the real one is stable.", "r²SCAN+rVV10 puts Cu's and Ag's filled d levels too high, so such a compound's gap is typically 0.6 to 1.1 eV too narrow, and can close."], "structure": {"cell": {"a": 6.559, "b": 10.511, "c": 10.425, "alpha": 102.95, "beta": 106.94, "gamma": 110.05}, "sites": [["Cu", "2i", 0.1017, 0.3318, 0.3563], ["H", "2i", 0.002, 0.5802, 0.9055], ["H", "2i", 0.1111, 0.0186, 0.3725], ["H", "2i", 0.1539, 0.6807, 0.1035], ["H", "2i", 0.1455, 0.1624, 0.8786], ["H", "2i", 0.1371, 0.9764, 0.6016], ["H", "2i", 0.2389, 0.2248, 0.7522], ["H", "2i", 0.1689, 0.0151, 0.0909], ["H", "2i", 0.2746, 0.4763, 0.8301], ["H", "2i", 0.3149, 0.9383, 0.1987], ["H", "2i", 0.3993, 0.1538, 0.8582], ["H", "2i", 0.4393, 0.0195, 0.0911], ["H", "2i", 0.4563, 0.7439, 0.6968], ["H", "2i", 0.4878, 0.3517, 0.1236], ["H", "2i", 0.4532, 0.5143, 0.1726], ["C", "2i", 0.0444, 0.8744, 0.7408], ["C", "2i", 0.0671, 0.8141, 0.8324], ["C", "2i", 0.0664, 0.9918, 0.6837], ["C", "2i", 0.0964, 0.6823, 0.9955], ["C", "2i", 0.1418, 0.8086, 0.9742], ["C", "2i", 0.2223, 0.1424, 0.8009], ["C", "2i", 0.2735, 0.9533, 0.0958], ["C", "2i", 0.2951, 0.6342, 0.4708], ["C", "2i", 0.3343, 0.5147, 0.6501], ["C", "2i", 0.3493, 0.7776, 0.445], ["C", "2i", 0.3677, 0.639, 0.6113], ["C", "2i", 0.4239, 0.5347, 0.8063], ["O", "2i", 0.1895, 0.5255, 0.3542], ["O", "2i", 0.2325, 0.3858, 0.5614], ["F", "2i", 0.1536, 0.7755, 0.3546], ["F", "2i", 0.4394, 0.8934, 0.566], ["F", "2i", 0.507, 0.8011, 0.3841]], "relaxed_in": "r²SCAN+rVV10", "starting_structure": "a measured one from the Crystallography Open Database"}, "values": {"mean_charges_e": {"Cu": 0.81, "H": 0.05, "C": 0.25, "O": -1.2, "F": -0.68}, "charges_of_unlike_sites_e": {"H1": 0.08, "H2": 0.05, "H3": 0.06, "H4": 0.01, "H5": 0.06, "H6": 0.05, "H7": 0.03, "H8": 0.06, "H9": 0.04, "H10": 0.02, "H11": 0.03, "H12": 0.07, "H13": 0.03, "H14": 0.06, "C1": -0.29, "C2": -0.23, "C3": 0.1, "C4": -0.06, "C5": 0.03, "C6": -0.01, "C7": -0.02, "C8": 0.84, "C9": 0.87, "C10": 1.85, "C11": -0.05, "C12": -0.04}, "mean_basin_volumes_Å3": {"Cu": 14.2, "H": 6.7, "C": 9.8, "O": 15.3, "F": 14.3}}, "ground_state": {"method": "r²SCAN+rVV10", "program": "our DFT code", "energy_above_hull_meV_per_atom": 259, "magnetic_order": "none"}, "notes_on_the_results": {"notes": ["The remaining notes are on the crystal's structure and ground state.", "Its volume ends 9% smaller than in the measured structure from which it began. The calculation leaves out thermal and zero-point expansion."]}, "run_times": {"this_property": ["Our DFT code, r²SCAN+rVV10 single point with Bader charges (64 atoms, 72 k-points): 50 s on 16 vCPUs (AMD EPYC)."]}}